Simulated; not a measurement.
{"formula": "Sc3SnO", "space_group": "Pm-3m", "property": "Raman spectrum", "method": {"name": "harmonic modes at Γ, from force constants by perturbation theory in r²SCAN", "program": "The DFT code, with our own scripts for the modes and their symmetries", "known_error": "In our tests on 8 metals, half of 23 measured Raman lines were met within 2.1%, but three were 13 to 15% off."}, "notes": ["The k-points can move a metal's low modes far: in our tests a denser mesh raised one by half in one metal, and made a large imaginary one real in another.", "The values leave out spin–orbit coupling."], "caution": "Some of these results are doubtful; see the notes after them.", "structure": {"cell": {"a": 4.432}, "sites": [["Sc", "3c", 0, 0.5, 0.5], ["Sn", "1a", 0, 0, 0], ["O", "1b", 0.5, 0.5, 0.5]], "relaxed_in": "r²SCAN", "starting_structure": "a calculated one from the Alexandria database"}, "values": {"lines_allowed_by_symmetry": 0, "strongest_line_cm-1": null, "strongest_line_percent_of_area": null, "strongest_line_efficiency_1e-9_per_cm_per_sr": 0, "total_efficiency_1e-9_per_cm_per_sr": 0, "lines": [], "optical_modes_by_where_symmetry_allows_them": {"infrared": "3T1u", "neither Raman nor infrared": "T2u"}}, "ground_state": {"method": "r²SCAN", "program": "dft", "energy_above_hull_meV_per_atom": 79, "magnetic_order": "none"}, "notes_on_the_results": {"notes": ["There is no first-order Raman line. Weaker scattering by pairs of phonons isn't calculated.", "Its harmonic spectrum, by frozen waves, has a mode of 95i cm⁻¹ at M, so the crystal may distort at 0 K, and all of this is for the undistorted structure."]}, "run_times": {"this_property": ["r²SCAN DFPT Γ-point phonons with their ground state (5 atoms, 11×11×11 k-mesh): 2.6 min on 16 vCPUs (Intel Xeon)."]}}